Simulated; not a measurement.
{"formula": "Ba4RhSbO8", "space_group": "Cmmm", "property": "point defect", "of": {"defect": "Rh vacancy"}, "method": {"name": "r²SCAN supercell at one k-point, searched from several starting structures in PBEsol, corrected for its size, and set against HSE06's band edges", "program": "VASP 6.6.1, with our DFT code for the band edges and the permittivity, and pydefect 0.10.1 for the correction"}, "notes": ["Charges from +1 to −3 were calculated, in a supercell of 84 atoms whose images lie 11.5 Å apart. There, at one mean-value k-point, away from Γ, VASP relaxed 19 defect structures with PBEsol, and then, with r²SCAN, the best at each charge that the defect held. A relaxation stops, often at its first step in the second functional, once it is predicted to gain under 4 meV more in the first or 8 meV in the second, and that gain is counted. One that runs out of steps may have up to 50 meV left. The size correction (after Kumagai and Oba) uses a static permittivity of 12.8 to 15.8 by axis."], "caution": "Some of these results are doubtful; see the notes after them.", "structure": {"cell": {"a": 5.76, "b": 13.321, "c": 5.76}, "sites": [["Ba", "4i", 0, 0.3535, 0], ["Ba", "4j", 0, 0.144, 0.5], ["Rh", "2a", 0, 0, 0], ["Sb", "2c", 0.5, 0, 0.5], ["O", "4i", 0, 0.158, 0], ["O", "4j", 0, 0.3509, 0.5], ["O", "8o", 0.2535, 0, 0.2576]], "relaxed_in": "r²SCAN", "starting_structure": "a guess, made by putting other elements into another crystal's structure, and relaxing or resizing it with learned potentials"}, "values": {"host_band_gap_eV": 1.84, "stable_charges": [-2, -3], "further_charges_may_be_stable": true, "transition_levels": [{"charges": "-2/-3", "above_valence_band_eV": null, "below_conduction_band_eV": null}], "formation_energy_with_fermi_level_at_valence_band_top_eV": {"-1": 4.92, "-2": null, "-3": 5.38}, "formation_energy_with_fermi_level_in_mid_gap_eV": 2.61, "growth_for_these_energies": {"favours_the_defect": "most", "chemical_potentials_from_elements_at_0_K_eV": {"Rh": -0.91}, "in_equilibrium_with": ["solid Ba₅Sb₂O₁₀ (structure by analogy)", "solid Ba₅Rh₂O₉ (structure by analogy)", "solid Ba₉Rh₈O₂₄ from the Materials Project"]}, "opposite_growth": {"chemical_potentials_from_elements_at_0_K_eV": {"Rh": 0.0}, "in_equilibrium_with": ["elemental Rh"], "adds_to_formation_energy_eV": 0.91}}, "ground_state": {"method": "r²SCAN", "program": "our DFT code", "energy_above_hull_meV_per_atom": 0, "magnetic_order": "none"}, "notes_on_the_results": {"notes": ["Aligned by the mean electrostatic potential, HSE06's valence-band top lies 0.99 eV below r²SCAN's, and its conduction-band bottom 0.44 eV above r²SCAN's, whose gap is 0.42 eV with the supercell's settings. These values leave out spin–orbit coupling, which narrows the ground state's gap by 0.02 eV. Unless it is said below, a deep level stays put while those edges move, so its depth changes by that edge's shift.", "The level (−2/−3) isn't settled: at a charge of −2, not every starting structure settled in the search for a distortion that traps its hole. Whatever that state's energy, the charges −1 and −3 cross 0.23 eV above the valence-band top and 1.61 eV below the conduction-band bottom. It isn't known whether the defect can turn positive.", "At a charge of −3, its 6 nearest O (at first 2.09 Å away) move by 0.1 to 0.3 Å outwards. At a charge of −1, one O atom nearby moves 1.3 Å, and then has 1 O at 1.52 Å.", "At a charge of +1 at least one starting structure didn't settle, or rearranged the whole cell, and is left out. At a charge of −1 or above, the vacancy's holes can bond the anions around it in many ways. So further starting structures brought those anions together, or moved one towards the empty site. The most promising new structures, if any, were also relaxed in r²SCAN, and count where it finds them clearly lower. A still lower one isn't ruled out.", "These further numbers aren't settled. With a calculated band mass of 2.2 free-electron masses, a hydrogen-like model would bind the hole at a charge of 0 by roughly 0.14 eV. With a calculated band mass of 2.2 free-electron masses, a hydrogen-like model would bind the hole at a charge of −2 by roughly 1.2 eV, though it doesn't hold for so tight an orbit.", "With the Fermi level at the valence-band top, Sb on Rh's site and a distant vacancy of Sb together cost 4.4 eV less, so there this vacancy may turn into such a pair. Whether a charge more positive than −2 is stable isn't known, since that turns on an energy that this method can't give.", "These numbers aren't settled, and are only for information. With the Fermi level at the valence-band top, the formation energy came out at 4.78 eV or less at a charge of 0 and 5.13 eV or less at −2. A bound isn't a run's energy, but that of the next charge with a weakly bound carrier added.", "O₂ is taken as no richer than at 1000 K and 1 bar, and all else is at 0 K. With the Fermi level less than 0.05 eV below the conduction-band bottom its energy is below zero, so it would form until it had pushed the Fermi level back.", "The size correction reaches 1.6 eV, so the energy at a charge of −3 is less sure. Only the nearest neighbours are listed, so longer bonds may be left out.", "The remaining notes are on the crystal's structure and ground state.", "In our tests on compounds of Rh, Ir, Pd, Pt or Au with oxygen or a halogen, so narrow a gap in r²SCAN was typically 45 to 65% narrower than HSE06's, which may itself be too wide."], "on_the_method": {"known_error": "This sort of defect wasn't checked systematically, but donors' levels deeper than 0.1 eV were 0.4 eV from measured ones on average, and anion vacancies' 0.6 eV; formation energies were 0.5 eV off for Schottky and Frenkel pairs, nearly all in halides, and a like calculation of neutral oxygen vacancies was 0.8 eV off."}}, "run_times": {"this_property": ["Our DFT code, r²SCAN single point (14 atoms, 48 k-points): 5 s on 4 vCPUs (AMD EPYC).", "Our DFT code, HSE06 single point with band energies (14 atoms, 90 k-points, bands at 4 k-points): 2.3 min on 16 vCPUs (Intel Xeon).", "Our DFT code, r²SCAN single point with band energies (14 atoms, 90 k-points, bands at 4 k-points): 10 s on 4 vCPUs (AMD EPYC).", "Our DFT code, r²SCAN DFPT Γ-point phonons, permittivity and Born charges with their ground state (14 atoms, 200 k-points, further k-points of its own for the field's response): 98 s on 16 vCPUs (AMD EPYC).", "pydefect, finite-size charge corrections, 20 runs: 2 to 4 s each on 4 vCPUs, summing to 55 s.", "Its runs, timed or not, include those on the perfect crystal, and any on an element, but not those behind its hull of competing phases."]}}